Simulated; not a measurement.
{"formula": "TaNbRhCu", "space_group": "Pmmm", "property": "plasma frequency and Fermi velocity", "method": {"name": "r²SCAN", "program": "The DFT code and BoltzTraP2 26.3.1", "known_error": "In our tests on 28 metals, its plasma frequencies missed the measured ones by 13% in the median and were mostly too high, most of all in the magnets Fe and FeSn, at 1.7 and 2.6 times the measured."}, "notes": ["BoltzTraP2 interpolated the bands from 1377 irreducible k-points. The sums over the Fermi surface are at 300 K, without spin–orbit coupling. The plasma frequency is Drude's, unscreened. All electrons are taken to have one mean free path λ, which isn't calculated. Correlations that make electrons heavier are left out."], "values": {"plasma_frequency_eV": 6.21, "rms_fermi_velocity_1e5_m_per_s": 5.61, "resistivity_times_mean_free_path_1e-16_ohm_m2": 7.68, "lowest_plasma_frequency_eV": 5.95, "highest_plasma_frequency_eV": 6.44, "resistivity_times_mean_free_path_along_best_axis_1e-16_ohm_m2": 7.03, "resistivity_times_mean_free_path_along_worst_axis_1e-16_ohm_m2": 8.06}, "structure": {"cell": {"a": 3.882, "b": 3.954, "c": 3.948}, "sites": [["Ta", "1a", 0, 0, 0], ["Nb", "1d", 0.5, 0, 0.5], ["Rh", "1f", 0.5, 0.5, 0], ["Cu", "1g", 0, 0.5, 0.5]], "relaxed_in": "r²SCAN", "starting_structure": "a calculated one from the Alexandria database"}, "ground_state": {"method": "r²SCAN", "program": "dft", "energy_above_hull_meV_per_atom": 100, "magnetic_order": "none"}, "notes_on_the_results": {"notes": ["The plasma frequency is 6.44 eV along c, 6.23 along b and 5.95 along a, with a root mean square of 6.21. On their own k-mesh, these sums have 0.71 states per eV and atom at the Fermi level.", "The resistivity times λ is 7.03 × 10⁻¹⁶ Ω m² along c, 8.05 along a and 8.06 along b, with a harmonic mean of 7.68."]}, "run_times": {"this_property": ["r²SCAN single point with band energies, 4 runs (4 atoms, 686 k-points): from 21 s (bands at 219 k-points) to 30 s (bands at 320 k-points) on 4 vCPUs (Intel Xeon), summing to 1.7 min.", "r²SCAN single point with band energies (4 atoms, 686 k-points, bands at 1,377 k-points): 18 s on 16 vCPUs (Intel Xeon).", "BoltzTraP2, band interpolation and Boltzmann transport, 3 runs (4 atoms, 5 bands): from 10 s (219 irreducible k-points) to 15 s (1,377 irreducible k-points) on 4 vCPUs (Intel Xeon), summing to 35 s.", "Together these used 14 vCPU-minutes."]}}